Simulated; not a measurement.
{"formula": "TlPb2Cl6", "space_group": "P4_2/mnm", "property": "magnetic ground state among collinear orders", "method": {"name": "r²SCAN+rVV10", "program": "dft", "known_error": "On oxides and halides that come out as metals without a U in our tests, it told rightly whether a magnet has a net moment or is an antiferromagnet in 25 of 44, and gave moments to 32 of 38 that have no magnetic order. Its competing phases and elements may have used any of our builds. Put on one zero, their energies agreed within 0.13 meV per atom in nine of ten, but about one magnetic run in fifty ended in another state."}, "notes": ["The moments are spins alone, and a site's is that within a sphere whose radius is about 0.4 of its atom's shortest bond.", "A label such as Cl1 counts that element's sites, in the structure's order.", "The values with spin–orbit coupling rest on a further run, with no atom moved and the spins started along c. All the others leave it out.", "Without a U, r²SCAN+rVV10 can turn an insulating oxide or halide with moments into a metal.", "r²SCAN+rVV10 can give a metal moments that are too large, or that the real one lacks, and can choose the wrong order."], "caution": "Some of these results are doubtful; see the notes after them.", "values": {"magnetic_order": "antiferromagnetic", "kind_of_order_is_decided_in_this_method": false, "net_moment_μB_per_formula_unit": 0.0, "site_moments_μB": {"Tl": [0.18, -0.18], "Cl1": [0.05, -0.05], "Cl2": [0.06, -0.06]}, "with_spin_orbit": {"sizes_of_spin_moments_μB": {"Tl": 0.21}}, "without_it_on_the_same_k_points": {"sizes_of_spin_moments_μB": {"Tl": 0.21}}, "list_of_orders": [{"order": "the ground state's order (spins opposed in all of the Tl–Tl pairs at 6.69 Å and half at 8.01 Å)", "energy_meV_per_magnetic_atom": -15.8}, {"order": "no moments", "energy_meV_per_magnetic_atom": 0}]}, "structure": {"cell": {"a": 6.687, "c": 12.924}, "sites": [["Tl", "2a", 0, 0, 0], ["Pb", "4e", 0, 0, 0.3333], ["Cl", "4f", 0.2973, 0.2973, 0], ["Cl", "8j", 0.3004, 0.3004, 0.3367]], "relaxed_in": "r²SCAN+rVV10", "starting_structure": "a calculated one from the Alexandria database"}, "ground_state": {"method": "r²SCAN+rVV10", "program": "dft", "energy_above_hull_meV_per_atom": 126}, "notes_on_the_results": {"notes": ["By their coarse meshes of k-points, the list's energies can be several meV off.", "The magnetic order is undecided, since the lowest states are too close to rank with confidence. The values are for one of them. Spins are opposed in all of the Tl–Tl pairs at 6.69 Å and in half at 8.01 Å. The spins form alternating (110) layers, 4.7 Å apart.", "This is the lowest state found from six collinear starts. The list's distances and energies, per Tl, are from rougher runs with fewer k-points, on the structure relaxed from parallel spins. With the full k-points, and relaxed only where that promised a gain, this state lies 3.2 meV per Tl below the state without moments. Relaxing this order promised next to no gain, so its structure is the one to which the parallel start relaxed."]}}